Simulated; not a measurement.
{"formula": "GaSiS3", "space_group": "P-31m", "property": "refractive index and optical absorption", "method": {"name": "r²SCAN+rVV10 by independent particles, moved to HSE06's gap, without excitons, local fields, phonons or spin–orbit coupling", "program": "dft", "known_error": "In our tests on 54 crystals with direct gaps over 1.2 eV, it missed the refractive index measured below the gap by 3% on average, while Abbe numbers were about a quarter too high, and absorption near the edge was often only half the measured."}, "notes": ["Local fields would lower the index and the absorption most for light polarised perpendicular to its layers. In our tests on four layered semiconductors, that index less the one within the layers was 0.2 to 0.6 too high, so a large birefringence may be half the real one, and a small one many times too small or of the wrong sign.", "The onsets share the error of HSE06's gap. In our tests on 150 semiconductors to which it gave 1 to 4 eV, HSE06 missed the measured gap by 0.3 eV on average, and was up to about 1 eV too narrow in ionic ones.", "Coordinates of k are in the reciprocal axes of the conventional cell.", "The remaining notes are on the crystal's structure and ground state.", "The gap in r²SCAN+rVV10 is typically 20 to 30% too narrow, by our tests."], "values": {"refractive_index_at_long_wavelengths": 2.65, "electronic_permittivity": 7.03, "refractive_index_at_589_nm": 2.88, "refractive_index_at_589_nm_by_polarisation": {"across c": 3.02, "along c": 2.56}, "birefringence_at_long_wavelengths": 0.333, "birefringence_at_589_nm": 0.463, "abbe_number": null, "onset_of_direct_absorption_at_1_per_μm_eV": 2.65, "onset_above_band_gap_eV": 0.43, "onset_of_direct_absorption_at_10_per_μm_eV": 2.75, "direct_absorption_at_589_nm_per_μm": 0, "efficiency_of_an_ideal_solar_cell_0.5_μm_thick_by_direct_absorption_percent": 7.8}, "structure": {"cell": {"a": 5.981, "c": 6.436}, "sites": [["Ga", "2c", "1/3", "2/3", 0], ["Si", "2e", 0, 0, 0.173], ["S", "6k", 0.3483, 0, 0.2448]], "relaxed_in": "r²SCAN+rVV10", "starting_structure": "a guess, made by putting other elements into a structure that a learned potential had relaxed, and scaling its cell"}, "ground_state": {"method": "r²SCAN+rVV10", "program": "dft", "energy_above_hull_meV_per_atom": 107, "magnetic_order": "none"}, "notes_on_the_results": {"notes": ["Every transition is moved up by 0.59 eV, which makes the least direct gap 2.65 eV, as in HSE06. The band gap in HSE06 is 2.22 eV, and without phonons nothing is absorbed between the two.", "The transition across r²SCAN+rVV10's least direct gap, at a point near k = (0.4, 0.2, 0.08), is weak: its Kane energy 2|p|²/m is 0.31 eV, as a mean over polarisations (0.39 across c and 0.15 along c). The first transition at that point whose mean Kane energy is 1 eV or more lies 1.71 eV higher. But absorption is strong just above that gap, so the transition across the least direct gap doesn't describe the edge.", "Up to 10 eV, the mean ε₂, smoothed, has peaks of 3.7 at 2.9 eV, 9.2 at 5.7 eV and 12 at 7.4 eV.", "The mean index rises by 0.3147 from 656 to 486 nm, for an Abbe number of 6.0, which doesn't count, since the crystal absorbs at or near those wavelengths.", "Sunlight (AM1.5G) offers 10.3 mA/cm² above the band gap of 2.22 eV, of which a film 500 nm thick on a mirror, with no reflection at its front, absorbs 4.5 by direct transitions. With only the radiative loss of a perfect absorber with that gap, a film's efficiency would be 7.8%. With so indirect a gap a real film also absorbs with a phonon's help, as silicon does, and could be far more efficient."]}, "run_times": {"this_property": ["HSE06 single point with band energies (10 atoms, 4×4×4 k-mesh, bands at 3 k-points): 20 s on 16 vCPUs (AMD EPYC).", "r²SCAN+rVV10 single point with independent-particle optics, 2 runs (10 atoms, 96 k-points): 11 s (1 k-point for the optics, 17 empty bands) and 3.5 min (39 empty bands) on 4 vCPUs (AMD EPYC).", "Together these used 20 vCPU-minutes."]}}